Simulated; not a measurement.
{"formula": "Pb2ZrTiO6", "space_group": "P4mm", "property": "band gap", "method": {"name": "HSE06, without phonons or spin–orbit coupling, but for the values that name the coupling", "program": "dft", "known_error": "In our tests on 25 oxides of early transition metals to which it gave 2 to 4 eV, HSE06 missed the measured gap, mostly an edge of absorption, by 0.4 eV on average, and was usually too wide."}, "notes": ["The change that spin–orbit coupling makes to the gap is from HSE06 made self-consistent with it."], "values": {"band_gap_eV": 3.47, "gap_type": "indirect", "valence_top_at": "M", "conduction_bottom_at": "Z", "least_direct_gap_eV": 3.94, "least_direct_gap_at": "M", "band_gap_with_spin_orbit_eV": 3.19, "least_direct_gap_with_spin_orbit_eV": 3.65}, "structure": {"cell": {"a": 5.646, "c": 4.325}, "sites": [["Pb", "2c", 0.5, 0, 0], ["Zr", "1a", 0, 0, 0.4384], ["Ti", "1b", 0.5, 0.5, 0.4485], ["O", "1a", 0, 0, 0.8946], ["O", "1b", 0.5, 0.5, 0.8513], ["O", "4d", 0.2583, 0.2583, 0.3535]], "relaxed_in": "r²SCAN", "starting_structure": "a calculated one from the Materials Project"}, "ground_state": {"method": "r²SCAN", "program": "dft", "energy_above_hull_meV_per_atom": 21, "band_gap_eV": 2.8, "band_gap_with_spin_orbit_eV": 2.62, "magnetic_order": "none"}, "run_times": {"this_property": ["HSE06 single point with band energies, 2 runs (10 atoms, bands at 2 k-points): 21 s (36 k-points) and 33 s (64 k-points) on 16 vCPUs.", "HSE06+SOC single point with band energies (10 atoms, 36 k-points, bands at 2 k-points): 80 s on 16 vCPUs (AMD EPYC).", "Together these used 36 vCPU-minutes."]}}